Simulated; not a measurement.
{"series": "The ions of Ta(O)Hₙ, in the gas", "what_changes": "the number of H ligands, n", "about": "These values are gathered from the members' own records, and the series may have further members that aren't given here. A pair of members is compared in the methods that have both. The methods disagree on it if two put it in opposite orders, each by more than any stated margin, and it's otherwise too close to tell if one is within that margin. Signs are counted likewise. A percentage is null where the mean size is within the margin. Agreement between methods doesn't show that they're right.", "quantities": [{"quantity": "the vertical ionisation energy, in eV", "methods_and_checks": ["Single points in PySCF, in a triple-zeta basis with diffuse functions (quadruple zeta for CCSD(T)), on ωB97X-D3(BJ) structures, with a shared spin–orbit shift and, unless the value is vertical, zero-point energy. A member may never have been made. The check that follows covers only the members that are marked as within it. On 24 measured vertical ionisation energies of transition metals' compounds (d⁰ and d¹⁰ halides and oxides, metallocenes and two carbonyls), ωB97M-V is off by a mean of 0.22 eV (2.3%), which passes the limit of 5% that was set beforehand, as do its trends."], "members": [{"member": "TaO", "ωB97M-V": 8.11, "PBE0-D3(BJ)": 7.82, "r²SCAN-D4": 7.79, "B2GP-PLYP-D3(BJ)": 7.88, "CCSD(T)": 7.99}, {"member": "Ta(O)H", "note": "The singlet of Ta(O)H lies too close to its triplet to be sure of its spin.", "ωB97M-V": 7.85, "PBE0-D3(BJ)": 7.94, "r²SCAN-D4": 7.95, "B2GP-PLYP-D3(BJ)": 7.69, "CCSD(T)": 7.7}, {"member": "Ta(O)H2", "ωB97M-V": 8.52, "PBE0-D3(BJ)": 8.55, "r²SCAN-D4": 8.61, "B2GP-PLYP-D3(BJ)": 8.4, "CCSD(T)": 8.39}], "agreement": {"margin": 0.05, "all methods": {"on_each_member's_sign": {"agree": 3, "disagree": 0}, "on_each_pair's_order": {"agree": 2, "disagree": 1}}, "PBE0-D3(BJ) against ωB97M-V": {"on_each_member's_sign": {"agree": 3, "disagree": 0}, "on_each_pair's_order": {"agree": 2, "disagree": 1}, "mean_difference": -0.0567, "mean_absolute_difference_as_percent_of_the_mean_size": 1.7, "mean_absolute_difference_in_changes_between_members_as_percent_of_their_mean_size": 56.7}, "r²SCAN-D4 against ωB97M-V": {"on_each_member's_sign": {"agree": 3, "disagree": 0}, "on_each_pair's_order": {"agree": 2, "disagree": 1}, "mean_difference": -0.0433, "mean_absolute_difference_as_percent_of_the_mean_size": 2.1, "mean_absolute_difference_in_changes_between_members_as_percent_of_their_mean_size": 62.7}, "B2GP-PLYP-D3(BJ) against ωB97M-V": {"on_each_member's_sign": {"agree": 3, "disagree": 0}, "on_each_pair's_order": {"agree": 3, "disagree": 0}, "mean_difference": -0.17, "mean_absolute_difference_as_percent_of_the_mean_size": 2.1, "mean_absolute_difference_in_changes_between_members_as_percent_of_their_mean_size": 16.4}, "CCSD(T) against ωB97M-V": {"on_each_member's_sign": {"agree": 3, "disagree": 0}, "on_each_pair's_order": {"agree": 3, "disagree": 0}, "mean_difference": -0.133, "mean_absolute_difference_as_percent_of_the_mean_size": 1.6, "mean_absolute_difference_in_changes_between_members_as_percent_of_their_mean_size": 4.5}}}, {"quantity": "the adiabatic ionisation energy, in eV", "methods_and_checks": ["Single points in PySCF, in a triple-zeta basis with diffuse functions (quadruple zeta for CCSD(T)), on ωB97X-D3(BJ) structures, with a shared spin–orbit shift and, unless the value is vertical, zero-point energy. A member may never have been made. Each ion has the lowest form that any start reached. Other isomers weren't searched for, and may lie lower. The check that follows covers only the members that are marked as within it. On 23 measured adiabatic ionisation energies of transition metals' compounds (small oxides, carbonyls, Cp compounds and three monofluorides), ωB97M-V is off by a mean of 0.22 eV (2.9%), which passes the limit of 5% that was set beforehand, as do its trends."], "members": [{"member": "TaO", "ωB97M-V": 8.08, "PBE0-D3(BJ)": 7.8, "r²SCAN-D4": 7.77, "B2GP-PLYP-D3(BJ)": 7.89, "CCSD(T)": 8.0}, {"member": "Ta(O)H", "note": "The singlet of Ta(O)H lies too close to its triplet to be sure of its spin. The quartet of Ta(O)H⁺ lies too close to its doublet to be sure of its spin.", "ωB97M-V": 7.74, "PBE0-D3(BJ)": 7.82, "r²SCAN-D4": 7.84, "B2GP-PLYP-D3(BJ)": 7.61, "CCSD(T)": 7.64}, {"member": "Ta(O)H2", "ωB97M-V": 8.18, "PBE0-D3(BJ)": 8.18, "r²SCAN-D4": 8.24, "B2GP-PLYP-D3(BJ)": 8.05, "CCSD(T)": 8.07}], "agreement": {"margin": 0.05, "all methods": {"on_each_member's_sign": {"agree": 3, "disagree": 0}, "on_each_pair's_order": {"agree": 2, "disagree": 1}}, "PBE0-D3(BJ) against ωB97M-V": {"on_each_member's_sign": {"agree": 3, "disagree": 0}, "on_each_pair's_order": {"agree": 2, "disagree": 0, "too_close_to_tell": 1}, "mean_difference": -0.0667, "mean_absolute_difference_as_percent_of_the_mean_size": 1.5, "mean_absolute_difference_in_changes_between_members_as_percent_of_their_mean_size": 81.8}, "r²SCAN-D4 against ωB97M-V": {"on_each_member's_sign": {"agree": 3, "disagree": 0}, "on_each_pair's_order": {"agree": 2, "disagree": 1}, "mean_difference": -0.05, "mean_absolute_difference_as_percent_of_the_mean_size": 2.0, "mean_absolute_difference_in_changes_between_members_as_percent_of_their_mean_size": 93.2}, "B2GP-PLYP-D3(BJ) against ωB97M-V": {"on_each_member's_sign": {"agree": 3, "disagree": 0}, "on_each_pair's_order": {"agree": 3, "disagree": 0}, "mean_difference": -0.15, "mean_absolute_difference_as_percent_of_the_mean_size": 1.9, "mean_absolute_difference_in_changes_between_members_as_percent_of_their_mean_size": 13.6}, "CCSD(T) against ωB97M-V": {"on_each_member's_sign": {"agree": 3, "disagree": 0}, "on_each_pair's_order": {"agree": 3, "disagree": 0}, "mean_difference": -0.0967, "mean_absolute_difference_as_percent_of_the_mean_size": 1.2, "mean_absolute_difference_in_changes_between_members_as_percent_of_their_mean_size": 6.8}}}, {"quantity": "the adiabatic electron affinity, in eV"}, {"quantity": "the peak of the total cross section for ionisation by electrons, in Å²", "methods_and_checks": ["The binary-encounter-Bethe (BEB) model, on PySCF's Hartree–Fock orbitals with its threshold moved to DFT's ionisation energy, or on G₀W₀'s levels from ωB97X-D3(BJ). Both have core potentials beyond Ne. On 1 measured peak cross section of a transition metal's compound, BEB on Hartree–Fock's levels is off by 0.30 Å² (2.0%), but that is too few to judge."], "members": [{"member": "TaO", "BEB on Hartree–Fock's levels": 6.6, "BEB on G₀W₀'s levels": 7.53}, {"member": "Ta(O)H", "note": "The singlet of Ta(O)H lies too close to its triplet to be sure of its spin.", "BEB on Hartree–Fock's levels": 7.05, "BEB on G₀W₀'s levels": 7.88}, {"member": "Ta(O)H2", "BEB on Hartree–Fock's levels": 6.84, "BEB on G₀W₀'s levels": 7.66}], "agreement": {"BEB on G₀W₀'s levels against BEB on Hartree–Fock's levels": {"on_each_member's_sign": {"agree": 3, "disagree": 0}, "on_each_pair's_order": {"agree": 3, "disagree": 0}, "mean_absolute_difference_as_percent_of_the_mean_size": 12.6, "mean_absolute_difference_in_changes_between_members_as_percent_of_their_mean_size": 24.4}}}, {"quantity": "the mean static electronic polarisability, in Å³", "methods_and_checks": ["ωB97M-V without its VV10 term, in PySCF, with all electrons in x2c-TZVPPall and diffuse functions. The polarisability is the electronic part alone, from the dipole in small static fields. The check that follows covers only the members that are marked as within it. On 16 measured polarisabilities (of hydrides, halides, three metallocenes and OsO4), ωB97M-V is off by a mean of 0.31 Å³ (3.6%), which passes the limit of 6% that was set beforehand, as do its trends."], "members": [{"member": "TaO", "ωB97M-V": 10.7}, {"member": "Ta(O)H", "note": "The singlet of Ta(O)H lies too close to its triplet to be sure of its spin.", "ωB97M-V": 9.81}, {"member": "Ta(O)H2", "ωB97M-V": 7.79}]}]}